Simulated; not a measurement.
{"formula": "VMoNi6", "space_group": "Pmm2", "property": "optical response and colour of a metal", "method": {"name": "r²SCAN", "program": "dft", "known_error": "In our tests on 21 metals, its reflectance near 633 nm missed the measured one by 4 percentage points in the median, but by 19 to 28 in copper, TiN and AuAl₂, and in an earlier test by 38 in VN."}, "notes": ["The spectrum is that of independent particles, without local fields or spin–orbit coupling. The free electrons' damping isn't calculated, but taken as 0.1 eV. The transitions between bands are smeared by 0.1 eV, and their lifetimes, which would smooth peaks and dips, are left out.", "A reflectance is a flat surface's at normal incidence, and the colour is that of its mirror reflection in daylight. They and ε are means over polarisations. The film is free-standing and has that mean ε, and the sunlight is AM1.5G. The sphere is far smaller than the wavelength, and a value for a range is a mean over photon energy.", "The lowest plasmon is taken as the first energy at which ε₁ rises through zero with an ε₂ under 2, or under 5 if that zero is sharp. The strongest peak of energy loss can lie far higher. Over 8 eV ε₁ often grazes zero, so the plasmon can be many eV wide, and another zero could have counted. Its energy hasn't been tested against measurement."], "values": {"unscreened_plasma_energy_of_free_electrons_eV": 3.15, "least_unscreened_plasma_energy_over_polarisations_eV": 2.26, "polarisation_of_plasmon_and_onset": "along b", "lowest_plasmon_eV": 15.06, "interband_onset_eV": null, "reflectance_percent": {"450 nm": 71, "550 nm": 68, "633 nm": 66, "650 nm": 66}, "permittivity_at_633_nm": {"ε1": 4.9, "ε2": 49}, "interband_ε2": {"0.5 eV": 42, "0.75 eV": 41, "1 eV": 52, "1.25 eV": 49, "1.5 eV": 46, "2 eV": 48, "3 eV": 24, "5 eV": 7.2}, "colour_CIELAB": {"L*": 86, "a*": -1, "b*": -2, "C*": 3}, "sunlight_absorbed_by_an_opaque_piece_percent": 34, "daylight_through_a_10_nm_film_percent": 7, "width_of_hyperbolic_range_eV": 0.0, "absorption_of_a_small_sphere_in_water_um2_per_um3": {"400 to 700 nm": 6.7, "700 to 1350 nm": 2.4}, "mean_interband_ε2_from_800_to_2500_nm": 46}, "structure": {"cell": {"a": 4.137, "b": 4.947, "c": 4.383}, "sites": [["V", "1a", 0, 0, 0], ["Mo", "1d", 0.5, 0.5, 0.3057], ["Ni", "1b", 0, 0.5, 0.9825], ["Ni", "1c", 0.5, 0, 0.3161], ["Ni", "2g", 0, 0.2476, 0.4919], ["Ni", "2h", 0.5, 0.2466, 0.812]], "relaxed_in": "r²SCAN", "starting_structure": "a guess, made by putting other elements into another crystal's structure, and relaxing or resizing it with learned potentials"}, "ground_state": {"method": "r²SCAN", "program": "dft", "energy_above_hull_meV_per_atom": 5, "magnetic_order": "none"}, "notes_on_the_results": {"notes": ["The free electrons' plasma energy is 3.15 eV (2.8 along a, 4.1 along b and 2.3 along c). The plasmon is given for light polarised along b, where the crystal conducts best. That polarisation's ε₁ first rises through zero at 0.71 eV, but with an ε₂ of 52 that is too damped to count as a plasmon. The lowest zero that is sharp, or has little loss, is the plasmon at 15.06 eV.", "Up to 8 eV, the mean ε₂ of the transitions between bands has local peaks of 52 at 1.0 eV and 5.7 at 7.1 eV. For light polarised along b, the ε₂ of the transitions between bands is already over 1 at 0.3 eV, the lowest energy that is looked at, so no onset is given. A clear window, in which it stays under 1 just above the plasmon, is looked for only where the plasmon lies under 5 eV.", "At 633 nm, depending on the polarisation, it reflects 62% along a, 67% along b and 68% along c, a contrast of 5 points by the unrounded values.", "The absorption of a small sphere of it in water has no strong, clear peak between 0.5 and 5 eV, but rises to 57 μm² per μm³ by 5 eV. The sphere's plasmon needs ε₁ near −3.5 and a small ε₂.", "From 2.00 eV to 2.29 eV, ε₁ is negative for one polarisation and positive for another, and that is the widest of several such stretches. But to count as hyperbolic it has to be larger in size than ε₂ in both, and no such range is 0.05 eV wide. Within that stretch it comes nearest at 2.22 eV, where ε is 7.8 + 49i along a, −6.5 + 42i along b and −7.1 + 50i along c."]}, "run_times": {"this_property": ["r²SCAN single point with independent-particle optics (8 atoms, 672 k-points, 70 empty bands, k·p interpolation between the k-points): 65 min on 4 vCPUs (AMD EPYC)."]}}